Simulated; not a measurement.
{"formula": "SrSnTa2O7", "space_group": "I-4m2", "property": "elastic stiffness", "method": {"name": "r²SCAN, from the stresses under small strains with the atoms relaxed, at 0 K", "program": "dft", "known_error": "In our tests of r²SCAN on semiconductors and insulators without moments, the bulk modulus was typically 6% from the measured one (167 crystals), and the shear modulus 4%, mostly too high (57)."}, "notes": ["The values leave out spin–orbit coupling."], "caution": "Some of these results are doubtful; see the notes after them.", "structure": {"cell": {"a": 3.952, "c": 20.946}, "sites": [["Sr", "2a", 0, 0, 0], ["Sn", "2c", 0, 0.5, 0.25], ["Ta", "4e", 0, 0, 0.4007], ["O", "2b", 0, 0, 0.5], ["O", "4e", 0, 0, 0.3099], ["O", "4f", 0, 0.5, 0.0915], ["O", "4f", 0, 0.5, 0.5879]], "relaxed_in": "r²SCAN", "starting_structure": "a calculated one from the Alexandria database"}, "values": {"bulk_modulus_GPa": null, "shear_modulus_GPa": null, "young_modulus_GPa": null, "poisson_ratio": null, "elastically_stable": null, "elastic_constants_GPa": null, "density_g_per_cm3": 6.91}, "ground_state": {"method": "r²SCAN", "program": "dft", "energy_above_hull_meV_per_atom": 126, "magnetic_order": "none"}, "notes_on_the_results": {"notes": ["A strain of about 1% moves atoms by up to 0.32 Å, too far for the stresses to be taken as linear in it, so there are no reliable elastic constants. The crystal is very soft along that motion, or unstable. Atoms of the site O2, counting that element's sites in the structure's order, move furthest, one of them roughly along b, under the strain ε₁ = −1%, ε₄ = −1.5% (x along a and y in the plane of a and b).", "A linear fit to the stresses all the same gives, in GPa, C₁₁ = 330, C₁₂ = 62.7, C₁₃ = 82.6, C₃₃ = 185, C₄₄ = −318, C₆₆ = 66.9 (atoms relaxed under strains of about 1%, x along a and y in the plane of a and b). By those the crystal would be mechanically unstable, but such a fit can't show that it is. These numbers may be far off, and don't count as results.", "The remaining notes are on the crystal's structure and ground state.", "At its size, the gap in r²SCAN is typically 20 to 40% too narrow, by our tests, and can be under half the real one."]}, "run_times": {"this_property": ["r²SCAN relaxation in a fixed cell for the elastic constants, 4 runs (11 atoms, 324 k-points): from 28 s (4 steps) to 65 s (9 steps) on 16 vCPUs (Intel Xeon), summing to 3.0 min."]}}